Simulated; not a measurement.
{"material": "amorphous Zr₀.₈Sr₀.₂O₁.₈ on monolayer MoS₂", "family": "amorphous insulators on monolayer channels", "design": {"channel": "MoS2", "host": "Zr", "guest": "Sr", "share": 0.2, "nitrogen": 0}, "what": "one cell of amorphous Zr₀.₈Sr₀.₂O₁.₈", "formula": "Sr7Zr28O63", "method": "Quenched from the melt with the learned potential PET-MAD, which also gave the vibrations, and relaxed with its cell in r²SCAN (our DFT code). The gap with vibrations is from one snapshot, so its difference from the gap at rest is noisy. A gap is at Γ. It passes over one filled level for every 20 anions, and up to as many empty ones that are spread over fewer than ten atoms. The optical permittivity is from r²SCAN in VASP.", "check_against_measurements": {"summary": "This method failed its check, against 20 barriers for holes by photoemission on MoS₂ and WS₂ of one or more layers. A change of insulator was 1.31 eV off (root mean square), where 0.5 was allowed and predicting no change gives 1.28. The values were 1.0 eV off, and the worst, one each of TiO₂ and ZnO, 2.5 eV. Three changes of channel on silica were 0.95 eV off, against 0.57. Six conduction edges by internal photoemission were from 0.4 eV too low to 1.4 eV too high. These figures are from before hydrogen was tethered to the anions in the melt. The channel's gap, which the barrier for electrons subtracts, is unchecked, as are the density, the permittivity and the bonds.", "properties": {}}, "caveats": ["By our own rule, a cell is partly crystallised if its cations' strongest Bragg peak is over half a perfect crystal's. Glassy ones have 0.15 to 0.4 of it, and some lie between.", "The hybrid's gaps of these glasses can miss those of real films by about 2 eV either way. Silica's is 9.9 eV against a measured 8.9 (Afanas'ev and Stesmans, 2000)."], "quench_ps": 14.4, "partly_crystallised": false, "density_g_cm3": 5.001, "optical_permittivity_zz": 4.042, "gap_ev": {"r2scan": 4.254, "hse06": 5.332, "dielectric_dependent_pbe0": 6.072, "dielectric_dependent_pbe0_with_vibrations": 5.757}, "cations": {"Sr": {"anions_around": 6.571, "median_bond_angstrom": 2.572}, "Zr": {"anions_around": 6.536, "median_bond_angstrom": 2.138}}, "largest_force_left_ev_angstrom": 0.035, "structure_from_learned_potential": {"lattice_angstrom": [[11.126, 0.0, 0.0], [0.0, 11.126, 0.0], [0.0, 0.0, 11.126]], "sites_fractional": [["O", 0.4409, 0.3287, 0.3556], ["O", 0.9208, 0.4692, 0.4966], ["O", 0.3279, 0.5914, 0.0141], ["O", 0.0803, 0.1998, 0.5681], ["Sr", 0.6558, 0.5107, 0.1529], ["Zr", 0.4088, 0.6138, 0.8508], ["O", 0.2457, 0.1396, 0.118], ["Zr", 0.237, 0.0879, 0.4985], ["Zr", 0.2438, 0.5894, 0.6177], ["O", 0.9501, 0.1988, 0.3104], ["O", 0.1177, 0.0293, 0.884], ["Zr", 0.7655, 0.2194, 0.6978], ["O", 0.6628, 0.0376, 0.7036], ["O", 0.3946, 0.9772, 0.5566], ["O", 0.7418, 0.3976, 0.7901], ["Sr", 0.7817, 0.1385, 0.1754], ["O", 0.2567, 0.4899, 0.7921], ["O", 0.443, 0.5693, 0.6505], ["Zr", 0.8847, 0.3491, 0.9397], ["Zr", 0.9413, 0.638, 0.086], ["O", 0.8172, 0.9762, 0.3263], ["O", 0.2147, 0.2014, 0.3638], ["Zr", 0.49, 0.0948, 0.676], ["O", 0.5854, 0.2829, 0.6653], ["Zr", 0.2848, 0.871, 0.6771], ["Zr", 0.4086, 0.22, 0.1962], ["Zr", 0.7692, 0.9924, 0.8563], ["O", 0.5849, 0.1697, 0.2788], ["Sr", 0.1849, 0.4267, 0.9963], ["O", 0.1284, 0.8069, 0.2293], ["O", 0.8656, 0.5809, 0.2378], ["O", 0.3797, 0.9797, 0.7962], ["O", 0.476, 0.764, 0.9412], ["Sr", 0.0581, 0.6119, 0.3727], ["Zr", 0.5411, 0.0059, 0.3763], ["Zr", 0.9793, 0.9057, 0.3143], ["Zr", 0.2228, 0.7179, 0.0877], ["O", 0.7301, 0.3804, 0.3252], ["Zr", 0.7666, 0.5357, 0.4249], ["O", 0.612, 0.9423, 0.2154], ["O", 0.6174, 0.8525, 0.4327], ["Zr", 0.6742, 0.7376, 0.9264], ["Zr", 0.6121, 0.2881, 0.4292], ["Zr", 0.0355, 0.9322, 0.0211], ["Zr", 0.2696, 0.3907, 0.3881], ["O", 0.656, 0.6462, 0.332], ["O", 0.2348, 0.9125, 0.0359], ["O", 0.7957, 0.252, 0.524], ["O", 0.888, 0.026, 0.986], ["O", 0.2662, 0.3493, 0.1945], ["O", 0.7328, 0.3468, 0.036], ["O", 0.9781, 0.4977, 0.9396], ["O", 0.2801, 0.7206, 0.7766], ["O", 0.0858, 0.3874, 0.3411], ["O", 0.078, 0.6335, 0.609], ["Zr", 0.5869, 0.3009, 0.9175], ["Sr", 0.7779, 0.8582, 0.5791], ["O", 0.142, 0.9684, 0.3914], ["O", 0.3003, 0.7568, 0.5462], ["Zr", 0.0563, 0.1308, 0.7399], ["O", 0.1553, 0.9939, 0.6439], ["O", 0.3662, 0.814, 0.196], ["O", 0.7894, 0.6159, 0.9865], ["O", 0.7374, 0.61, 0.6017], ["O", 0.1125, 0.5846, 0.1419], ["O", 0.9399, 0.2747, 0.7772], ["O", 0.5987, 0.6207, 0.8154], ["O", 0.4395, 0.0554, 0.0609], ["O", 0.2743, 0.5655, 0.4121], ["O", 0.4802, 0.4263, 0.8335], ["O", 0.3474, 0.196, 0.61], ["O", 0.4939, 0.3146, 0.0713], ["O", 0.7951, 0.8152, 0.8041], ["O", 0.8913, 0.0584, 0.7141], ["O", 0.4459, 0.1915, 0.8423], ["O", 0.6346, 0.7401, 0.1151], ["Zr", 0.3347, 0.3341, 0.7357], ["Zr", 0.6094, 0.4921, 0.6791], ["O", 0.2564, 0.4014, 0.5763], ["O", 0.7189, 0.1761, 0.8804], ["O", 0.3733, 0.0455, 0.3197], ["O", 0.0053, 0.2812, 0.062], ["Zr", 0.3016, 0.0804, 0.9319], ["O", 0.0579, 0.0286, 0.1771], ["Zr", 0.4998, 0.8827, 0.0798], ["Zr", 0.1007, 0.2342, 0.2108], ["Zr", 0.2413, 0.9618, 0.2227], ["Sr", 0.9155, 0.5871, 0.7356], ["O", 0.6035, 0.4612, 0.4958], ["O", 0.2148, 0.2332, 0.8347], ["O", 0.8952, 0.821, 0.1529], ["O", 0.0626, 0.7548, 0.9847], ["Sr", 0.4695, 0.6734, 0.4402], ["O", 0.6448, 0.9243, 0.9612], ["O", 0.8927, 0.7697, 0.4036], ["Zr", 0.7285, 0.804, 0.2676], ["Zr", 0.9673, 0.2976, 0.4575], ["O", 0.58, 0.1198, 0.5051]]}, "structure_after_r2scan": {"lattice_angstrom": [[11.031, -0.124, 0.009], [-0.124, 11.441, 0.01], [0.009, 0.01, 10.988]], "sites_fractional": [["O", 0.4471, 0.3334, 0.3453], ["O", 0.9194, 0.4636, 0.4949], ["O", 0.3262, 0.5977, 0.013], ["O", 0.0814, 0.1987, 0.5628], ["Sr", 0.6486, 0.5136, 0.1491], ["Zr", 0.4107, 0.6185, 0.8484], ["O", 0.243, 0.1363, 0.1185], ["Zr", 0.2407, 0.0902, 0.4964], ["Zr", 0.258, 0.5895, 0.6092], ["O", 0.9493, 0.197, 0.3089], ["O", 0.1138, 0.0329, 0.886], ["Zr", 0.7656, 0.2183, 0.6979], ["O", 0.6584, 0.0412, 0.7108], ["O", 0.3978, 0.9799, 0.5577], ["O", 0.7438, 0.3982, 0.785], ["Sr", 0.7835, 0.1262, 0.1712], ["O", 0.2582, 0.4915, 0.787], ["O", 0.4514, 0.5784, 0.649], ["Zr", 0.8812, 0.3444, 0.9408], ["Zr", 0.9379, 0.637, 0.0855], ["O", 0.8202, 0.9708, 0.3226], ["O", 0.2239, 0.2044, 0.3616], ["Zr", 0.4867, 0.0976, 0.6858], ["O", 0.5831, 0.2678, 0.6985], ["Zr", 0.2846, 0.8722, 0.6714], ["Zr", 0.4094, 0.2159, 0.1944], ["Zr", 0.7686, 0.9979, 0.8579], ["O", 0.5858, 0.1653, 0.2771], ["Sr", 0.1825, 0.4337, 0.9977], ["O", 0.1282, 0.8057, 0.2331], ["O", 0.8649, 0.578, 0.2417], ["O", 0.3746, 0.9801, 0.7996], ["O", 0.4774, 0.7682, 0.9401], ["Sr", 0.0596, 0.6073, 0.3708], ["Zr", 0.5418, 0.0098, 0.3874], ["Zr", 0.9811, 0.8986, 0.3183], ["Zr", 0.2201, 0.7215, 0.0854], ["O", 0.7302, 0.3853, 0.3169], ["Zr", 0.7658, 0.5337, 0.4218], ["O", 0.606, 0.941, 0.2228], ["O", 0.615, 0.8577, 0.4391], ["Zr", 0.6748, 0.7446, 0.9319], ["Zr", 0.6153, 0.2883, 0.4187], ["Zr", 0.0323, 0.9286, 0.02], ["Zr", 0.2743, 0.3909, 0.3812], ["O", 0.6536, 0.6482, 0.3408], ["O", 0.2314, 0.9113, 0.035], ["O", 0.7933, 0.251, 0.5211], ["O", 0.8864, 0.0223, 0.9932], ["O", 0.2647, 0.3454, 0.187], ["O", 0.7265, 0.3591, 0.0305], ["O", 0.971, 0.4947, 0.9439], ["O", 0.2864, 0.7228, 0.7704], ["O", 0.0886, 0.3829, 0.3402], ["O", 0.0894, 0.6236, 0.5986], ["Zr", 0.5875, 0.3013, 0.9085], ["Sr", 0.7715, 0.8279, 0.5886], ["O", 0.1422, 0.9711, 0.3919], ["O", 0.3014, 0.7602, 0.5381], ["Zr", 0.0591, 0.137, 0.7391], ["O", 0.158, 0.998, 0.6452], ["O", 0.3632, 0.8128, 0.1988], ["O", 0.7822, 0.6218, 0.9939], ["O", 0.7489, 0.6077, 0.6051], ["O", 0.112, 0.5886, 0.1419], ["O", 0.943, 0.283, 0.7694], ["O", 0.6021, 0.6265, 0.8199], ["O", 0.4331, 0.0505, 0.0684], ["O", 0.279, 0.5631, 0.4044], ["O", 0.4809, 0.43, 0.8332], ["O", 0.3454, 0.1954, 0.6143], ["O", 0.492, 0.3057, 0.0674], ["O", 0.7936, 0.827, 0.8124], ["O", 0.8906, 0.0681, 0.7197], ["O", 0.4348, 0.1912, 0.8521], ["O", 0.6278, 0.744, 0.122], ["Zr", 0.3327, 0.3354, 0.7361], ["Zr", 0.6149, 0.5017, 0.6831], ["O", 0.2697, 0.4023, 0.5712], ["O", 0.7326, 0.1829, 0.8899], ["O", 0.3723, 0.0426, 0.3262], ["O", 0.0042, 0.2778, 0.0609], ["Zr", 0.296, 0.0807, 0.9336], ["O", 0.0571, 0.0208, 0.1776], ["Zr", 0.4989, 0.8864, 0.0802], ["Zr", 0.1022, 0.2308, 0.2083], ["Zr", 0.2414, 0.9607, 0.2223], ["Sr", 0.9351, 0.5393, 0.7151], ["O", 0.6144, 0.4457, 0.5073], ["O", 0.2068, 0.2378, 0.8324], ["O", 0.8921, 0.8143, 0.1563], ["O", 0.0588, 0.7543, 0.9849], ["Sr", 0.4466, 0.7033, 0.3931], ["O", 0.6454, 0.9292, 0.9694], ["O", 0.8921, 0.767, 0.408], ["Zr", 0.7253, 0.8071, 0.2719], ["Zr", 0.9668, 0.2954, 0.4556], ["O", 0.5762, 0.1323, 0.5099]]}, "run_times": ["r²SCAN and HSE06 on the channel in our DFT code, 2 runs (3 to 12 atoms): 8 to 30 s each on 16 vCPUs (AMD EPYC, Intel Xeon).", "melt, quench and vibrations of the glass with PET-MAD, 6 runs (98 atoms): 1,783 to 4,442 s each on 4 vCPUs (AMD EPYC).", "r²SCAN relaxation of the glass in our DFT code, 6 runs (98 atoms): 86 to 854 s each on 16 vCPUs (AMD EPYC).", "levels of the glass in our DFT code, once with HSE06 and twice with dielectric-dependent PBE0, 6 runs (98 atoms): 192 to 297 s each on 16 vCPUs (AMD EPYC, Intel Xeon).", "melt and quench of the film with PET-MAD, 16 runs (124 atoms): 1,060 to 4,736 s each on 4 vCPUs (AMD EPYC, Intel Xeon).", "relaxation of the sheet on the film with PET-MAD and D3, 16 runs (160 atoms): 455 to 1,430 s each on 4 vCPUs (AMD EPYC, Intel Xeon).", "r²SCAN+rVV10 relaxation of the stack in our DFT code, 16 runs (160 atoms): 55 to 274 s each on 16 vCPUs (AMD EPYC, Intel Xeon)."]}